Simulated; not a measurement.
{"formula": "Mg2ZnS3", "space_group": "Cc", "property": "point defect", "of": {"defect": "Li on Mg's site", "site": ["Mg", "4a", 0, 0.0836, 0]}, "method": {"name": "r²SCAN supercell at one k-point, searched from several starting structures in PBEsol, corrected for its size, and set against HSE06's band edges", "program": "VASP 6.6.1, with our DFT code for the band edges and the permittivity, and pydefect 0.10.1 for the correction", "known_error": "Twenty-four acceptors' levels were 0.26 eV from measured ones on average, and mostly too deep, and localised holes were up to 0.8 eV too deep; formation energies were 0.5 eV off for Schottky and Frenkel pairs, nearly all in halides, and a like calculation of neutral oxygen vacancies was 0.8 eV off."}, "notes": ["This Li has no valence electron left to give once the defect's charge is −1, so at +1 the further holes are on the host's atoms. Only the nearest neighbours are listed, so longer bonds may be left out. HSE06 often makes so wide a gap too narrow, by a few tenths of an eV or, in the widest, by over 2 eV, so levels may lie further from one edge or both than is given, and one just inside the true gap may be missed. The edges' error also passes into the formation energies of charged states, and of those with a shallow or localised carrier.", "The remaining notes are on the crystal's structure and ground state.", "The gap in r²SCAN is typically 20 to 30% too narrow, by our tests."], "caution": "Some of these results are doubtful; see the notes after them.", "structure": {"cell": {"a": 6.821, "b": 11.833, "c": 6.811, "beta": 109.32}, "sites": [["Mg", "4a", 0, 0.0836, 0], ["Mg", "4a", 0.001, 0.2529, 0.5003], ["Zn", "4a", 0.0017, 0.4187, 0.0016], ["S", "4a", 0.3662, 0.4156, 0.1202], ["S", "4a", 0.3795, 0.2439, 0.6211], ["S", "4a", 0.3816, 0.0777, 0.1346]], "relaxed_in": "r²SCAN", "starting_structure": "a calculated one from the Alexandria database"}, "values": {"host_band_gap_eV": 4.1, "stable_charges": [1, 0, -1], "transition_levels": [{"charges": "+1/0", "above_valence_band_eV": null, "below_conduction_band_eV": null}, {"charges": "0/-1", "above_valence_band_eV": 1.02, "below_conduction_band_eV": 3.07, "kind": "hole localised at the defect"}], "formation_energy_with_fermi_level_at_valence_band_top_eV": {"+1": 1.03, "0": 1.1, "-1": 2.13}, "formation_energy_with_fermi_level_in_mid_gap_eV": 0.08, "growth_for_these_energies": {"favours_the_defect": "most", "chemical_potentials_from_elements_at_0_K_eV": {"Li": -2.27, "Mg": -3.35}, "in_equilibrium_with": ["the phases into which the crystal would decompose, in its place", "elemental S", "solid MgS from the Materials Project", "solid Li₂S from the Materials Project"]}, "unpaired_electrons": {"+1": 0, "0": 1, "-1": 0}, "capture_of_a_carrier": {"charge_before": 0, "captures": "electron", "zero_phonon_line_eV": 3.07, "relaxation_energy_eV": 0.61, "mean_phonon_energy_meV": 33, "huang_rhys_factor": 18.5, "classical_barrier_to_nonradiative_capture_eV": 2.49, "emission_peak_if_radiative_eV": 2.46, "emission_width_at_300_K_eV": 0.45}}, "ground_state": {"method": "r²SCAN", "program": "our DFT code", "energy_above_hull_meV_per_atom": 31, "magnetic_order": "none"}, "notes_on_the_results": {"notes": ["Charges from +1 to −1 were calculated, in a supercell of 48 atoms whose images lie 10.4 Å apart. There, at one mean-value k-point, away from Γ, VASP relaxed eleven defect structures with PBEsol, and then, with r²SCAN, the best at each charge that the defect held. A relaxation stops, often at its first step in the second functional, once it is predicted to gain under 4 meV more in the first or 8 meV in the second, and that gain is counted. One that runs out of steps may have up to 50 meV left. The size correction (after Kumagai and Oba) uses a static permittivity of 7.0. Of two sites it is on the one that is lowest at a charge of −1, by 0.01 eV in PBEsol. Its other charges were started only there, and on another site its levels may differ.", "Aligned by the mean electrostatic potential, HSE06's valence-band top lies 0.46 eV below r²SCAN's, and its conduction-band bottom 0.05 eV above r²SCAN's, whose gap is 3.59 eV with the supercell's settings. Unless it is said below, a deep level stays put while those edges move, so its depth changes by that edge's shift.", "The level (+1/0) isn't settled, since if the localised hole comes out too deep, it comes out too near the valence band. The crossing (+1/−1) doesn't depend on that, and lies 0.55 eV above the valence-band top. At the level (0/−1) the hole is localised on a single S (one with 1 Li, 2 Mg and 1 Zn neighbours). Its energy is taken from the orbital that it empties, in the distorted cell with that orbital filled, since r²SCAN would spread it out, and moves with the valence-band top from r²SCAN to HSE06.", "At a charge of −1, it has 4 S at 2.41 to 2.44 Å, where Mg had 4 S at 2.45 Å. At a charge of +1, it has 4 S at 2.31 to 2.45 Å, where Mg had 4 S at 2.45 Å, and lies 0.5 Å off the site, and 2 S atoms have moved 0.9 to 1.0 Å off their sites, and two S have formed a bond of 2.13 Å. At a charge of 0 the defect has the localised hole. 66% of its orbital is on one S, with 6% on another S nearby. The first S's bond to Zn, of 2.30 Å, lengthens by 0.07 Å, its bond to Li, of 2.41 Å, lengthens by 0.47 Å, and its 2 bonds to Mg, of 2.41 Å, lengthen by 0.10 Å. The S moves 0.29 Å relative to those neighbours.", "These energies put the crystal 31 meV per atom above its competing phases of other formulas, so it is taken as level with them, which narrows the chemical potentials' range or fixes them.", "At a charge of 0 the defect can capture an electron from the conduction-band bottom, which frees 3.07 eV. The atoms then move, by 2.5 amu^½ Å in mass-weighted distance, and give 0.61 eV to phonons, so the emission peaks at 2.46 eV. Of that relaxation, 0.15 eV is the correction for the cell's size, mostly for the ions' polarisation beyond it. The motion and its forces are only those within the cell. By the forces that set off that motion, the phonons' mean energy is 33 meV, and so the Huang–Rhys factor is 18. That makes the band 0.33 eV wide at half its height in the cold, and 0.45 eV at 300 K. The two states' parabolas cross 2.5 eV up, which is the classical barrier to capture without light. Any error in HSE06's gap passes into these energies. Stiff modes rule the phonons' mean energy, so the Huang–Rhys factor is a lower bound. In our tests in GaN, this method's emission peaks were 0.15 to 0.9 eV too low.", "These numbers aren't settled, and are only for information. Counted from the valence-band top, the runs put the level (+1/0) at 0.07 eV.", "With the Fermi level less than 1.97 eV below the conduction-band bottom its energy is below zero, so it would form until it had pushed the Fermi level back."]}, "run_times": {"this_property": ["Our DFT code, r²SCAN single point (12 atoms, 36 k-points): 10 s on 4 vCPUs (Intel Xeon Platinum 8488C).", "Our DFT code, HSE06 single point with band energies (12 atoms, 3×3×3 k-mesh, bands at 2 k-points): 57 s on 16 vCPUs (AMD EPYC).", "Our DFT code, r²SCAN single point with band energies (12 atoms, 80 k-points, bands at 4 k-points): 16 s on 4 vCPUs (Intel Xeon 6975P-C).", "Our DFT code, r²SCAN DFPT Γ-point phonons, permittivity and Born charges with their ground state (12 atoms, 36 k-points, further k-points of its own for the field's response): 44 s on 16 vCPUs (AMD EPYC).", "pydefect, finite-size charge corrections, 17 runs: 2 to 4 s each on 4 vCPUs (AMD EPYC), summing to 47 s.", "Its runs, timed or not, include those on the perfect crystal, and any on an element, but not those behind its hull of competing phases."]}}